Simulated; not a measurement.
{"property": "local vibrational modes of a defect", "host": "germanium", "formula": "Ge", "defect": "an interstitial C", "symbol": "C_i", "charge": "+1", "space_group_of_the_host": "Fd-3m", "series": ["Local modes of an interstitial atom in germanium", "Local modes of C_i in germanium, by charge", "Local modes of C_i(+1) across hosts"], "method": "Every value is calculated by DFT, and not measured, in the plane-wave PAW program VASP 6.6.1, and is in the meta-GGA r²SCAN unless it's under another method's name. The cell has 64 sites, on the measured lattice (at 298 K, doi:10.1107/S0021889875010965), with a shifted 2×2×2 k-mesh, a cutoff of 500 eV and the PAW files C_GW_new and Ge_d. Its charge has a uniform background, and its forces no correction for that. Each run began with a rough one in PBEsol, from neutral atoms, whose mismatch in charge can set off a BRMIX warning there. The form and spin that it starts from were the lowest at this charge in HSE06, in a search of many sites, shapes and spins in our DFT code, in which this charge is stable for some Fermi levels. That leaves out states whose carrier spreads into the host's bands. Such a search misses a lower form in about 4% of cases. r²SCAN relaxed that start, and moved the light atom (C#1) by ±0.02 Å along three axes. The other force constants began as the perfect supercell's in r²SCAN, with guessed springs for new bonds. Those that a local mode needs were then calculated, by further moves along it, until at least 95% of it lay along calculated moves. That analysis is by our own code. To compare methods, r²SCAN, the screened hybrid HSE06 and the GGAs PBEsol and RPBE were each set to relax the defect in a cell of 64 sites with one k-point, and to move it there along the highest of those modes, up to three (only the highest of a degenerate set), allowing for a small change in their shape. All keep that one lattice. Each method's own would change its values. There is no dispersion term, spin–orbit coupling, temperature or zero-point expansion of the lattice.", "lab_check": "For modes of heavier atoms, r²SCAN passed a check against 45 measured lines in semiconductors, with none in an oxide. It found no mode for one. Its harmonic values of the rest were 2.0% off on average and 9% at worst, and its changes between defects in one host were 8% off, with the right sign in 269 of the 270 that were over 3%. HSE06 was about 2% off, and PBEsol and RPBE 3 to 4% too low. Over both H and heavier atoms, 45 isotope shifts were 4.6% off. Most of the measured lines were read in abstracts, reviews and tables, and no mode in a gap of the host's bands was among them.", "known_error": "No larger cell was tried in this host. In silicon, a cell of this size with this k-mesh mostly gave wavenumbers up to 3% lower than one of 216 sites, and another structure for H beside Pt or Ag. Harder PAW files at 950 eV changed 115 defects' modes by 0.5% on average and 7% at most. Moving every atom changed three defects' by at most 0.2%. A mode near a band's edge can count as local in one cell and not in another, and one can be missed if it's weakly localised, above all in a gap, or if it lies mostly on a displaced neighbour. Under 1,000 cm⁻¹ HSE06's values, which come from its forces, are now and then rough. ", "definitions": "A local mode here lies outside the perfect crystal's phonon bands (over 1% above their top, or in a gap and 2.5% clear of them), and has at least 30% of its kinetic energy on the light atoms and their neighbours. The defect's other atoms may have modes of their own, which are given apart, and only where they were calculated and lie over 2% above the bands. The point group is that of the atoms within about 3 Å of the defect, to 0.05 Å. Modes that it makes degenerate are given as one, at their mean, since the cell's shape and its k-points can split them, and can lower the point group too. Wavenumbers are harmonic unless they're called anharmonic, and are for each element's commonest isotope. Whether a mode shows in infrared absorption or Raman scattering isn't calculated. A light atom's force constants and own wavenumbers are with every other atom held, along its three principal axes, and aren't lines of a spectrum. Its quartiles are those of the wavenumbers among which its kinetic energy along that axis is shared once all atoms move. Inside the host's bands these are rough, since they rest mostly on the perfect crystal's force constants, and are no sharp lines. A small v is a vacancy.", "structure_in_r²SCAN": {"shape": "One C lies between the sites, with 3 Ge at 1.85 to 1.94 Å.", "point_group": "C2v", "atoms_Å": {"C#1": "0.000 0.000 0.000", "Ge#2": "-0.002 -1.850 0.001", "Ge#3": "-1.306 0.604 -1.306", "Ge#4": "1.305 0.604 1.306"}, "largest_force_left_eV/Å": 0.006}, "electrons_in_r²SCAN": {"net_spin_μB": 1, "moments_in_the_atoms'_spheres_μB": {"C#1": 0.39}, "least_gap_within_one_spin_at_the_k_point_eV": 0.65, "energies_of_other_net_spins_above_it_unrelaxed_with_64_sites_and_one_k_point_eV": {"3 μB": 0.87}}, "top_of_the_host's_phonon_bands_in_r²SCAN": "297 cm⁻¹, from the force constants of a perfect cell of 216 sites.", "local_modes": [{"r²SCAN_wavenumber_cm⁻¹": 753, "degeneracy": 1, "lies": "154% above the host's phonon bands", "motion": "It mainly stretches Ge#2–C#1.", "shares_of_its_kinetic_energy": {"C#1": 0.9, "Ge#2": 0.1}, "moves_for_a_longest_of_1": {"C#1": "0.01 1.00 0.01", "Ge#2": "0.00 -0.13 0.00"}, "changes_of_bonds_with_those_moves": {"C#1–Ge#2": 1.13, "C#1–Ge#4": -0.34, "C#1–Ge#3": -0.32}, "direction_of_C#1's_move": "0° from a ⟨100⟩ direction", "isotopes_in_r²SCAN": [{"change": "¹³C in place of ¹²C at C#1", "wavenumber_cm⁻¹": 727, "shift_cm⁻¹": -26.5}], "by_method_with_64_sites_and_one_k_point_cm⁻¹": {"r²SCAN": 740, "HSE06": 758, "PBEsol": 719, "RPBE": 721}, "methods'_range_as_%_of_their_mean": 5.3}, {"r²SCAN_wavenumber_cm⁻¹": 727, "degeneracy": 1, "lies": "145% above the host's phonon bands", "shares_of_its_kinetic_energy": {"C#1": 0.92, "Ge#3": 0.04, "Ge#4": 0.04}, "moves_for_a_longest_of_1": {"C#1": "0.71 -0.01 0.71", "Ge#3": "-0.05 0.02 -0.05", "Ge#4": "-0.05 -0.02 -0.05"}, "changes_of_bonds_with_those_moves": {"C#1–Ge#4": -1.03, "C#1–Ge#3": 1.03}, "direction_of_C#1's_move": "0° from a ⟨110⟩ direction", "isotopes_in_r²SCAN": [{"change": "¹³C in place of ¹²C at C#1", "wavenumber_cm⁻¹": 701, "shift_cm⁻¹": -26.4}], "by_method_with_64_sites_and_one_k_point_cm⁻¹": {"r²SCAN": 744, "HSE06": 750, "PBEsol": 757, "RPBE": 749}, "methods'_range_as_%_of_their_mean": 1.7}], "light_atoms_in_r²SCAN": [{"atom": "C#1", "neighbours_Å": {"Ge#2": 1.85, "Ge#4": 1.943, "Ge#3": 1.943}, "principal_axes": [{"axis": "-0.01 -1.00 -0.01", "force_constant_eV/Å²": 22.5, "own_wavenumber_cm⁻¹": 715, "quartiles_cm⁻¹": [750, 750, 750]}, {"axis": "0.71 -0.01 0.71", "force_constant_eV/Å²": 21.6, "own_wavenumber_cm⁻¹": 700, "quartiles_cm⁻¹": [730, 730, 730]}, {"axis": "-0.71 0.00 0.71", "force_constant_eV/Å²": 2.51, "own_wavenumber_cm⁻¹": 238, "quartiles_cm⁻¹": [230, 250, 250]}]}], "bonds_by_method_with_64_sites_and_one_k_point_Å": {"C#1–Ge#2": {"r²SCAN": 1.855, "HSE06": 1.848, "PBEsol": 1.859, "RPBE": 1.864}}, "host_crystal": {"primitive_cell_Å": ["0.0000 2.8289 -2.8289", "-2.8285 -2.8288 0.0000", "0.0000 2.8289 2.8289"], "supercell_matrices": {"64 sites": [[2, 4, 2], [2, 0, 2], [2, 0, -2]]}}, "run_times": ["r²SCAN relaxation, force constants and local modes, in VASP, in the small cell, on a 2×2×2 k-mesh (65 atoms): 7,843 s on 32 vCPUs (Intel Xeon).", "r²SCAN relaxation and displacements, in VASP, in the small cell (65 atoms): 983 s on 32 vCPUs (AMD EPYC).", "HSE06 relaxation and displacements, in VASP, in the small cell (65 atoms): 5,870 s on 32 vCPUs (Intel Xeon).", "PBEsol relaxation and displacements, in VASP, in the small cell (65 atoms): 753 s on 32 vCPUs (Intel Xeon).", "RPBE relaxation and displacements, in VASP, in the small cell (65 atoms): 657 s on 32 vCPUs (Intel Xeon).", "r²SCAN single point at another spin, in VASP, in the small cell (65 atoms): 220 s on 32 vCPUs (AMD EPYC)."]}